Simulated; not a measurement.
{"formula": "Ag3TaS4", "space_group": "Pmn2_1", "property": "Bader charges", "method": {"name": "r²SCAN, with Bader's analysis of the density", "program": "our DFT code", "known_error": "In our tests on over 100 crystals, our DFT code's and VASP's mean charges of an element differed by 0.01 e in the median, and by about 0.3 e at most, in perchlorates, where our DFT code's match a calculation with all the electrons."}, "notes": ["A Bader charge is not an oxidation state: in a salt it's usually smaller, and in an alloy it also counts how the atoms share the space.", "Our own script averages the atoms' charges, and gives any maximum of the density on a bond between two like atoms of a non-metal or metalloid to those atoms.", "The values leave out spin–orbit coupling.", "The remaining notes are on the crystal's structure and ground state.", "r²SCAN puts Cu's and Ag's filled d levels too high, so such a compound's gap is typically 0.6 to 1.1 eV too narrow, and can close."], "structure": {"cell": {"a": 7.914, "b": 6.961, "c": 6.814}, "sites": [["Ag", "2a", 0, 0.1523, 0], ["Ag", "4b", 0.2487, 0.3227, 0.4922], ["Ta", "2a", 0, 0.823, 0.5134], ["S", "2a", 0, 0.1313, 0.6295], ["S", "2a", 0, 0.8251, 0.1794], ["S", "4b", 0.2378, 0.6675, 0.6234]], "relaxed_in": "r²SCAN", "starting_structure": "a calculated one from the Open Quantum Materials Database"}, "values": {"mean_charges_e": {"Ag": 0.48, "Ta": 2.07, "S": -0.88}, "mean_basin_volumes_Å3": {"Ag": 21.9, "Ta": 14.9, "S": 26.8}}, "ground_state": {"method": "r²SCAN", "program": "our DFT code", "energy_above_hull_meV_per_atom": 5, "magnetic_order": "none"}, "notes_on_the_results": {"notes": ["The remaining notes are on the crystal's structure and ground state.", "The crystal lies 5 meV per atom above another structure of this formula, one built by analogy with a form of Cu₃TaS₄, in space group P-43m."]}, "run_times": {"this_property": ["Our DFT code, r²SCAN single point with Bader charges (16 atoms, 96 k-points): 48 s on 4 vCPUs (AMD EPYC)."]}}